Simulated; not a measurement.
{"material": "amorphous ZrO₂", "defect": "Br in place of O", "method": "These results are calculated by density functional theory, in the hybrid HSE06 unless a key names another functional. The film is modelled by 6 periodic cells, with no surface, which were chosen from 12 for a low energy and a wide gap. First the learned potential PET-MAD-S 1.6 quenched them from the melt at about 70 K/ps, with springs to keep hot anions from pairing. r²SCAN then aged each by keeping whichever of over 100 local disturbances lowered it, and r²SCAN+rVV10 relaxed it to zero stress. Plain r²SCAN then relaxed its atoms once more. Each site is a random O atom of a cell. The film only relaxes about the defect, and isn't melted or annealed with it, so an impurity that was there during growth may be bonded otherwise. Our plane-wave PAW DFT code relaxed each charge at fixed volume and spin, first in r²SCAN (500 eV) from distorted starts and from the neighbouring charges' structures, and then in HSE06 (450 eV) from the best of those, at Γ. Spin–orbit coupling and zero-point motion are left out. Charged cells have Kumagai and Oba's correction, and vertical levels that of Gake et al., both in our own code, with the film's dielectric constants from perturbation theory in r²SCAN, at Γ in one to three of its cells.", "known_error": "In our tests, mostly on vacancies, H and main-group guests in oxides and nitrides, a site's thermodynamic level in HSE06 moved by 0.05 eV in VASP at the same structures (root mean square), by 0.2 in a cell four times as large, and by 0.2 with 60% more starts, which moved a mean of six sites by 0.1. Most hardly moved, and a few by 1 eV or more. Those starts moved HSE06's vertical levels by 0.4 eV, and formation energies in both HSE06 and r²SCAN by 0.2, apart from two sites in Si₃N₄. Where we compared them, HSE06's gaps of such cells lay from about 1.5 eV under measured ones (SiO₂ and AlN) to about 1 over (Nb₂O₅), so whether a level near an edge is in a real film's gap isn't settled.", "check_against_measurements": "In HSE06, eleven vertical levels in amorphous oxides were 0.9 eV from measured absorption, photoemission and detrapping energies (root mean square), which misses our bar of 0.6, though an absorption also has the attraction that these leave out. The error in a change was 1.2 eV, against 2.1 for predicting none. HSE06's thermodynamic levels in two silicate glasses failed against redox potentials in melts: under 80% of pairs were in order, and changes were worse than predicting none. A melt compensates each charge and these cells don't, and the errors follow the defect's charge, by about 1 eV for each unit.", "definitions": "A level is the Fermi level at which two relaxed charges are equal in energy, whatever barrier lies between them. A vertical level keeps the atoms of its first charge, and has no attraction between electron and hole. Each method's edges are its own highest filled and lowest empty levels of the same cell with nothing added. They can be tail states, and they and the film's own traps can lie on the miscoordinated atoms that a fast quench leaves. U is the level at which a charge gains an electron less that at which it loses one. It is given only at sites where every carrier is on or beside the defect, so its mean needn't be the difference of the mean levels. A carrier counts as spread if under about half of it lies in a sphere of 15 atoms' volume. So small a cell can't hold a shallow, hydrogen-like state. A state with no unpaired electron is spin-restricted. Each method has its own state of each charge, which is the lowest that it found, except that one with a spread carrier has to be 0.7 eV lower to count, and one with a carrier trapped elsewhere 0.5 eV. Charges that weren't tried can be lower, as the film itself can trap further carriers. A bond is any contact within 0.45 Å of the covalent radii's sum that no third atom bridges at over 80°. Formation energies have the Fermi level at the method's own valence edge, and exchange atoms with solid Br₂ and O₂ molecules. They leave out what the glass itself gained, where undoing the defect shows a gain. An atom's spin or share is that in its Voronoi cell.", "charges_tried": ["+1", "0", "−1"], "site": "1 of 6", "place_angstrom": [6.07, 11.73, 3.92], "bonds_of_the_O_that_was_there_in_r2scan": "Zr at 2.06, Zr at 2.12, Zr at 2.19 Å", "the_host_cells_atoms_by_number_of_bonds_in_r2scan": {"O": {"2": 1, "3": 48, "4": 23}, "Zr": {"5": 1, "6": 12, "7": 23}}, "structure_before_relaxing_made_from_the_r2scan_host": {"lattice_angstrom": [[10.781, -0.243, 0.271], [-0.239, 11.402, 0.036], [0.272, 0.034, 10.858]], "positions_angstrom": {"O1": [11.08, 0.84, 10.55], "O2": [0.97, 1.37, 7.25], "O3": [10.12, 6.13, 8.56], "O4": [5.57, 4.63, 1.1], "O5": [1.54, 9.35, 1.35], "O6": [9.0, 8.12, 9.72], "O7": [5.75, 11.24, 7.45], "O8": [2.54, 5.81, 5.42], "O9": [9.94, 6.13, 0.72], "O10": [10.01, 3.56, 1.99], "O11": [0.52, 10.02, 9.43], "O12": [8.1, 4.27, 5.64], "O13": [11.04, 8.69, 3.85], "O14": [5.45, 4.95, 3.89], "O15": [10.36, 9.97, 7.36], "O16": [4.99, 7.62, 0.93], "O17": [-0.52, 7.84, 6.15], "O18": [5.62, 1.86, 1.36], "O19": [8.41, 4.07, 10.84], "O20": [2.15, 5.17, 8.2], "O21": [10.06, 2.67, 4.63], "O22": [7.68, 6.67, 6.72], "O23": [0.89, 3.88, 10.21], "O24": [4.41, 1.62, 6.08], "O25": [2.54, 5.73, 0.32], "O26": [3.29, 10.88, 4.7], "O27": [9.12, -0.2, 4.6], "O28": [1.23, 0.35, 2.14], "O29": [2.76, -0.11, 10.47], "O30": [3.28, 3.02, 0.6], "O31": [5.83, 7.79, 3.59], "O32": [5.27, 1.02, 9.83], "O33": [-0.43, 5.56, 4.37], "O34": [0.93, 6.89, 2.11], "O35": [8.14, 5.87, 2.97], "O36": [4.39, 6.22, 8.71], "O37": [1.71, 8.08, 8.19], "O38": [9.53, 9.22, 1.45], "O39": [6.79, 6.54, 9.44], "O40": [3.18, 8.34, 5.77], "O41": [7.19, 1.91, 5.92], "O42": [7.02, 2.24, 8.62], "O43": [8.09, 4.61, 8.17], "O44": [1.83, 4.36, 2.76], "O45": [7.95, 9.43, 6.35], "O46": [5.34, 3.95, 9.29], "O47": [3.11, 2.7, 8.68], "O48": [8.62, 0.52, 7.54], "O49": [9.14, 12.41, 2.06], "O50": [3.34, 8.42, 10.37], "O51": [5.46, 3.86, 6.73], "O52": [7.6, 7.27, 0.99], "O53": [1.35, 13.51, 4.16], "O54": [4.26, 8.84, 8.1], "O55": [7.71, 1.47, 0.09], "O56": [8.6, 8.17, 4.15], "O57": [2.2, 3.26, 6.22], "O58": [4.01, -0.4, 2.04], "O59": [6.9, -1.09, 1.78], "O60": [2.76, 11.06, 7.49], "O61": [4.19, 2.66, 3.62], "O62": [8.66, 10.75, 9.94], "O63": [9.89, 2.33, 8.91], "O64": [3.8, 6.16, 2.57], "O65": [6.35, 9.64, 9.93], "O66": [5.17, 6.74, 6.21], "O67": [7.3, 2.79, 3.3], "O68": [0.91, -0.24, 4.74], "O69": [3.38, 8.62, 3.16], "O70": [10.54, 3.9, 6.92], "O71": [5.75, 9.67, 5.21], "Zr72": [6.19, 6.28, 2.16], "Zr73": [4.95, 2.17, 7.93], "Zr74": [7.76, 9.18, 0.33], "Zr75": [7.16, 0.15, 9.12], "Zr76": [3.02, 6.83, 7.28], "Zr77": [8.75, 6.02, 10.06], "Zr78": [9.77, 7.43, 2.54], "Zr79": [0.27, 10.77, 0.55], "Zr80": [10.62, 0.96, 3.77], "Zr81": [2.57, 9.82, 9.11], "Zr82": [2.13, -1.22, 3.24], "Zr83": [5.73, 3.05, 4.8], "Zr84": [5.13, 9.99, 3.16], "Zr85": [10.4, 0.12, 8.64], "Zr86": [6.22, 5.5, 7.68], "Zr87": [3.86, 4.08, 2.33], "Zr88": [1.07, 3.33, 8.03], "Zr89": [9.64, 2.4, 0.26], "Zr90": [5.27, 7.92, 9.79], "Zr91": [7.38, -0.11, 5.74], "Zr92": [3.96, 6.89, 4.46], "Zr93": [7.01, 7.96, 5.35], "Zr94": [8.51, 2.8, 7.26], "Zr95": [2.76, 7.63, 1.37], "Zr96": [10.51, 8.19, 8.39], "Zr97": [3.4, 4.5, 9.7], "Zr98": [1.14, 4.1, 4.72], "Zr99": [0.68, 5.1, 1.08], "Zr100": [4.07, 1.07, 11.47], "Zr101": [4.12, 10.05, 6.43], "Zr102": [8.82, 4.11, 3.72], "Zr103": [6.63, 3.13, 10.69], "Zr104": [2.4, 1.22, 5.74], "Zr105": [7.3, 1.0, 2.21], "Zr106": [9.49, 5.68, 6.56], "Zr107": [9.9, 9.42, 5.4], "Br108": [6.07, 11.73, 3.92]}}, "gap_in_hse06_ev": 5.28, "gap_in_r2scan_ev": 4.11, "levels": [{"charges": "+1/0", "above_valence_edge_in_hse06_ev": 4.53, "below_conduction_edge_in_hse06_ev": 0.75, "above_valence_edge_in_r2scan_ev": 3.74, "notes_on_hse06": ["Here the spin changes on the atoms beside the Br, and hardly on the Br itself."]}, {"charges": "0/−1", "above_valence_edge_in_hse06_ev": 4.8, "below_conduction_edge_in_hse06_ev": 0.48, "above_valence_edge_in_r2scan_ev": 3.93, "notes_on_hse06": ["Here a carrier lies mainly on the film's atoms beyond the defect's first neighbours at charge −1, in a trap that the film has anyway or that the defect made."]}], "vertical_levels": [{"from_charge": "0", "to_charge": "+1", "above_valence_edge_in_hse06_ev": 3.43, "below_conduction_edge_in_hse06_ev": 1.85}], "states_in_hse06": [{"charge": "+1", "unpaired_electrons": 0, "lowest_of_the_charges_tried_at_fermi_levels": "below 4.53 eV", "formation_energy_in_r2scan_ev": 2.2, "correction_included_in_hse06_ev": 0.2, "bonds_of_the_added_Br": "Zr at 2.67, Zr at 2.76, Zr at 2.77, Zr at 2.91 Å", "unpaired_electrons_tried_in_either_method": [0], "starts": {"HSE06": 1, "r²SCAN": 8}, "largest_force_ev_per_angstrom": 0.034, "relaxed_positions_of_atoms_that_moved_over_0.15_angstrom": {"O7": [5.84, 11.04, 7.4], "O9": [10.1, 6.29, 0.53], "O12": [8.18, 4.13, 5.66], "O14": [6.68, 4.98, 3.81], "O16": [4.98, 8.08, 1.14], "O21": [10.18, 2.75, 4.47], "O24": [4.23, 1.32, 6.38], "O25": [2.64, 5.6, 0.47], "O26": [3.04, 10.86, 4.82], "O27": [9.02, -0.14, 4.48], "O31": [5.86, 7.63, 3.58], "O32": [5.19, 0.88, 9.68], "O35": [8.6, 6.01, 2.69], "O49": [9.33, 12.33, 1.94], "O50": [3.31, 8.24, 10.39], "O52": [7.51, 7.26, 0.82], "O55": [7.82, 1.64, 0.17], "O58": [4.03, -0.6, 1.92], "O59": [7.06, -1.06, 1.79], "O60": [2.59, 10.81, 7.49], "O61": [4.39, 3.46, 3.86], "O64": [3.98, 6.12, 2.66], "O67": [7.63, 2.62, 3.25], "O68": [0.76, -0.2, 4.7], "O71": [5.74, 9.66, 5.0], "Zr72": [6.43, 6.2, 2.2], "Zr78": [9.96, 7.56, 2.5], "Zr83": [6.15, 3.31, 4.8], "Zr84": [5.17, 9.53, 2.69], "Zr87": [3.69, 4.14, 2.2], "Zr102": [8.87, 4.25, 3.67], "Zr104": [2.29, 1.13, 5.8], "Zr105": [7.5, 1.0, 2.08], "Br108": [5.35, 12.14, 3.96]}}, {"charge": "0", "unpaired_electrons": 1, "carriers": "on or beside the defect", "lowest_of_the_charges_tried_at_fermi_levels": "above 4.53 eV and below 4.80 eV", "formation_energy_in_r2scan_ev": 5.95, "bonds_of_the_added_Br": "Zr at 2.67, Zr at 2.76, Zr at 2.80, Zr at 2.94 Å", "atoms_with_most_spin": [{"atom": "Zr84", "spin": 0.59, "from_the_added_atom_angstrom": 2.9, "bonds": "O at 2.06, O at 2.12, O at 2.17, O at 2.25, O at 2.27, O at 2.60, Br at 2.94 Å"}], "unpaired_electrons_tried_in_either_method": [1], "starts": {"HSE06": 2, "r²SCAN": 15}, "largest_force_ev_per_angstrom": 0.026, "relaxed_positions_of_atoms_that_moved_over_0.15_angstrom": {"O7": [5.84, 11.07, 7.44], "O9": [10.1, 6.29, 0.54], "O12": [8.18, 4.14, 5.66], "O14": [6.64, 4.97, 3.81], "O16": [4.96, 7.82, 1.07], "O21": [10.18, 2.76, 4.46], "O24": [4.24, 1.37, 6.34], "O25": [2.64, 5.6, 0.46], "O26": [3.04, 10.87, 4.83], "O32": [5.2, 0.89, 9.7], "O35": [8.59, 6.03, 2.73], "O49": [9.34, 12.38, 1.96], "O52": [7.52, 7.24, 0.82], "O55": [7.82, 1.63, 0.13], "O58": [4.06, -0.6, 1.84], "O59": [7.19, -0.96, 1.8], "O60": [2.62, 10.86, 7.49], "O61": [4.38, 3.39, 3.84], "O64": [3.98, 6.07, 2.71], "O67": [7.62, 2.64, 3.29], "Zr72": [6.39, 6.2, 2.18], "Zr78": [9.97, 7.56, 2.52], "Zr83": [6.14, 3.28, 4.79], "Zr84": [5.23, 9.48, 2.59], "Zr87": [3.7, 4.11, 2.2], "Zr102": [8.86, 4.26, 3.68], "Zr105": [7.5, 1.03, 2.06], "Br108": [5.38, 12.07, 3.95]}}, {"charge": "−1", "unpaired_electrons": 0, "carriers": "some trapped elsewhere in the film", "lowest_of_the_charges_tried_at_fermi_levels": "above 4.80 eV", "formation_energy_in_r2scan_ev": 9.88, "correction_included_in_hse06_ev": -0.05, "bonds_of_the_added_Br": "Zr at 2.66, Zr at 2.77, Zr at 2.80, Zr at 3.10 Å", "trapped_pairs": [{"what": "a pair of electrons", "mainly_on": [{"atom": "Zr84", "share": 0.33, "from_the_added_atom_angstrom": 3.1, "bonds": "O at 2.05, O at 2.13, O at 2.13, O at 2.27, O at 2.31, O at 2.83, Br at 3.10 Å"}, {"atom": "Zr74", "share": 0.19, "from_the_added_atom_angstrom": 5.2, "bonds": "O at 2.08, O at 2.08, O at 2.14, O at 2.14, O at 2.16, O at 2.19 Å"}]}], "other_minima": [{"uncorrected_energy_over_this_in_hse06_ev": 0.04, "unpaired_electrons": 2}, {"uncorrected_energy_over_this_in_hse06_ev": 0.1, "unpaired_electrons": 2, "carriers": "some away from the defect"}, {"uncorrected_energy_over_this_in_hse06_ev": 0.12, "unpaired_electrons": 2}], "unpaired_electrons_tried_in_either_method": [0, 2], "starts": {"HSE06": 5, "r²SCAN": 26}, "largest_force_ev_per_angstrom": 0.034, "relaxed_positions_of_atoms_that_moved_over_0.15_angstrom": {"O5": [1.42, 9.23, 1.36], "O9": [10.13, 6.25, 0.49], "O12": [8.19, 4.14, 5.65], "O13": [11.16, 8.67, 3.97], "O14": [6.68, 4.97, 3.76], "O21": [10.19, 2.78, 4.43], "O22": [7.64, 6.59, 6.57], "O24": [4.22, 1.3, 6.37], "O25": [2.63, 5.6, 0.43], "O26": [3.04, 10.87, 4.82], "O35": [8.62, 6.1, 2.73], "O39": [6.74, 6.64, 9.26], "O49": [9.34, 12.39, 1.95], "O52": [7.53, 7.08, 0.66], "O58": [4.1, -0.62, 1.79], "O59": [7.21, -0.9, 1.87], "O60": [2.57, 10.84, 7.49], "O61": [4.4, 3.41, 3.84], "O64": [3.92, 6.08, 2.72], "O65": [6.26, 9.66, 10.09], "O67": [7.65, 2.64, 3.31], "Zr72": [6.43, 6.3, 2.14], "Zr78": [10.04, 7.58, 2.56], "Zr83": [6.17, 3.29, 4.76], "Zr84": [5.35, 9.38, 2.44], "Zr87": [3.74, 4.13, 2.18], "Zr92": [3.88, 7.02, 4.51], "Zr102": [8.86, 4.3, 3.66], "Zr104": [2.28, 1.12, 5.81], "Zr105": [7.48, 1.06, 2.06], "Br108": [5.39, 12.08, 3.97]}}]}